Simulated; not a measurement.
{"formula": "Sr3Fe3Nb0.4Sb0.6Si2O14", "space_group": "P321", "property": "random alloy", "of": {"alloy": "Sr3Fe3Nb1-xSbxSi2O14", "x": 0.6}, "method": {"name": "r²SCAN+U (U = 2.5 eV on Fe) on a special quasirandom cell of 115 atoms, at 0 K and without the entropy of mixing; the gap is HSE06's without spin–orbit coupling, from that cell's highest filled level to its lowest empty one", "program": "The DFT code, and icet 4.0 for the arrangement", "known_error": "In our tests on 44 magnetic insulators of 3d metals, HSE06 missed the measured gap, mostly an edge of absorption, by 0.7 eV on average, and was usually too wide."}, "notes": ["The gap is that of one small arrangement, whose outermost levels may lie on a few atoms, so it can differ in a larger cell.", "In our tests two codes' mixing energies differed by up to 1.3 meV per atom, which here would be 0.12 eV in the interaction parameter.", "r²SCAN+U can choose the wrong magnetic order for an end member, or give one to a crystal that really has none.", "Spin–orbit coupling is left out, which may narrow the gap.", "The cell holds only 2 Nb atoms, so it is a rough stand-in for a random alloy.", "The distances are means over each shared site's 6 nearest atoms."], "structure": {"cell": {"a": 8.327, "c": 5.154}, "sites": [["Sr", "3e", 0.4314, 0, 0], ["Fe", "3f", 0.7516, 0, 0.5], [{"Nb": 0.4, "Sb": 0.6}, "1a", 0, 0, 0], ["Si", "2d", "1/3", "2/3", 0.4618], ["O", "2d", "1/3", "2/3", 0.7723], ["O", "6g", 0.0868, 0.2194, 0.7711], ["O", "6g", 0.1675, 0.6928, 0.3303]], "relaxed_in": "r²SCAN+U", "starting_structure": "one between the relaxed Sr3Fe3NbSi2O14 and Sr3Fe3SbSi2O14, both begun in the structure of Sr3Fe3NbSi2O14, which is a calculated one from the Materials Cloud three-dimensional crystals database, as copied in the data set Massive Atomic Diversity"}, "values": {"band_gap_eV": 4.06, "mixing_energy_meV_per_atom": -0.1, "interaction_parameter_eV_per_shared_site": -0.011, "formation_energy_eV_per_atom": -2.675, "net_spin_moment_μB_per_atom": 0.22, "mean_sizes_of_spin_moments_in_atomic_spheres_μB": {"Fe": 3.82, "O": 0.1}, "density_g_per_cm3": 4.4, "volume_Å3_per_atom": 13.45, "volume_above_vegards_law_percent": 0.0, "mean_nearest_neighbour_distances_Å": {"Nb–O": 1.99, "Sb–O": 1.98}}, "ground_state": {"method": "r²SCAN+U", "program": "dft", "energy_above_hull_meV_per_atom": 4}, "notes_on_the_results": {"notes": ["Among measured and predicted phases the hull is of SrSiO3 (C2/c), Fe2O3 (R-3c), Sr2Sb2O7 (Imma) and Sr2Nb2O7 (Cmc2_1), and lies 4 meV per atom below the end members in this structure, from which the mixing energy is taken.", "The cell's spins were started in the ferrimagnetic order that was found for Sr3Fe3SbSi2O14, but any on Nb as they lie in Sr3Fe3NbSi2O14. No other start was tried, so a lower state may exist, and a real alloy's spins may be disordered. The mixing energy is taken from each end member's own lowest state, which for Sr3Fe3NbSi2O14 is ferrimagnetic.", "Of its spins, 5 of the 15 on Fe ended against the net moment, and none had turned over.", "The structure is the supercell's average, in Sr3Fe3NbSi2O14's symmetry, and the atoms lie up to 0.05 Å from its sites. A learned potential took the relaxation's first steps, and DFT finished it.", "The formation energy is relative to fcc Sr (ferromagnetic in r²SCAN, unlike the real metal; the moments lower that metal by about 8 meV per Sr atom), Fe's fitted energy, bcc Nb, rhombohedral Sb, diamond Si and O₂'s fitted energy."]}, "run_times": {"this_property": ["The learned potential PET-OMat, first guess at the structure, which DFT may not use, 2 runs (23 atoms): 10 to 13 s each on 4 vCPUs (AMD EPYC).", "r²SCAN+U single point, 7 runs (23 atoms): from 13 s (36 k-points, light settings) to 32 s (36 k-points, spin-polarised) on 4 vCPUs (AMD EPYC), summing to 2.9 min.", "r²SCAN+U single point, 10 runs (spin-polarised): from 19 s (23 atoms, 175 k-points) to 79 s (46 atoms, 100 k-points) on 16 vCPUs, summing to 6.6 min.", "r²SCAN+U relaxation, 3 runs (spin-polarised, 5 steps): from 11 s (23 atoms, 36 k-points) to 80 s (23 atoms, 200 k-points) on 16 vCPUs (AMD EPYC), summing to 2.3 min.", "r²SCAN+U single point with band energies, 2 runs (23 atoms, 200 k-points, spin-polarised): 80 s (bands at 41 k-points) and 85 s (bands at 90 k-points) on 16 vCPUs (AMD EPYC).", "r²SCAN+U single point, 7 runs (23 atoms): from 15 s (36 k-points, light settings) to 32 s (36 k-points, spin-polarised, light settings) on 4 vCPUs (AMD EPYC), summing to 3.1 min.", "r²SCAN+U single point, 11 runs (spin-polarised): from 11 s (46 atoms, 18 k-points, light settings) to 9.3 min (115 atoms, 36 k-points) on 16 vCPUs (AMD EPYC), summing to 15 min.", "r²SCAN+U relaxation, 2 runs (spin-polarised, 5 steps): 13 s (23 atoms, 36 k-points) and 2.7 min (115 atoms, 9 k-points) on 16 vCPUs (AMD EPYC).", "r²SCAN+U single point with band energies, 4 runs (spin-polarised): from 69 s (23 atoms, 288 k-points, bands at 41 k-points) to 13 min (115 atoms, 36 k-points, bands at 55 k-points) on 16 vCPUs (AMD EPYC), summing to 24 min.", "The learned potential PET-OMat, relaxations of the shaken end members, with the choice of their supercell (115 atoms): 73 s on 4 vCPUs (AMD EPYC).", "icet and the learned potential PET-OMat, search for a special quasirandom structure, and its relaxation to start DFT from (115 atoms): 42 s on 4 vCPUs (AMD EPYC).", "HSE06 single point with band energies (115 atoms, 4 k-points, bands at 2 k-points, spin-polarised): 4.4 min on 32 vCPUs (AMD EPYC).", "Together these used 17 vCPU-hours.", "Its runs, timed or not, include those on its pure end members."]}}